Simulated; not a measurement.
{"material": "amorphous Hf₆₆Si₃₄ oxide", "family": "optical oxide films and glasses", "design": {"base": "Hf", "second": "Si", "second_percent": 34, "third": null, "third_percent": 0, "fourth": null, "fourth_percent": 0}, "nominal_atomic_percent": {"Hf": 22.0, "O": 66.67, "Si": 11.33}, "method": "One cell of this glass, which learned potentials quenched from the melt and DFT then relaxed. One cell's values scatter about the glass's. Springs kept the hot anions from pairing. So fast a quench leaves more disorder than a real glass has, and the composition may really crystallise or unmix. VASP then calculated the cells in r²SCAN+rVV10 at one k-point, without spin. A cell counts as relaxed if no force is over 0.15 eV/Å. A learned potential proposes how the ions follow a strain or a field, and directions in which it slides are pinned. That can leave one cell's modulus a fifth too high. The moduli are Voigt's averages, an upper bound. Neighbours are counted within 1.32 times the cation's usual distance to its three nearest anions, and their means are over the cations. The mean bond length averages each kind of bond's median. The formation energy is from the elements' crystals and molecules, whose runs had their own cutoff and k-meshes, with no correction. The electrons' responses are plain r²SCAN's. The spectrum is of independent electrons on a finer mesh, with the empty bands raised by HSE06's shift. Tauc's line is fitted where α is 30,000 to 200,000 per cm, and no gap is given where it ends well below the cells' lowest transitions. The index is at 633 nm, from ε∞ in a finite field, with that spectrum's dispersion.", "check_against_measurements": {"summary": "Against measurements on dense films and bulk glasses of oxides and oxynitrides, this method's mean error, and its root-mean-square error in a change, were: density 1% low and 5% (45 cases); Young's modulus 18% low and 21% (29 cases); index 1% high and 3% (34 cases); dielectric constant κ 3% low and 37% (76 cases); Tauc gap 13% low and 23% (31 cases, and 1 with no value). Over amorphous materials of all sorts, they were 1% high and 2% for 50 bond lengths, and 1% high and 13% for 53 coordination numbers. No formation energy or thermal conductivity was compared.", "properties": {"density": {"bar": "met", "least_change_taken_as_resolved": "12%"}, "Young's modulus": {"bar": "missed, with an error in a change of 21% (23% among films), against a bar of 11% and 64% for predicting no change", "least_change_taken_as_resolved": "26%"}, "refractive index": {"bar": "missed, with an error in a change of 4.1% among films, against a bar of 3.5% and 19% for predicting no change", "least_change_taken_as_resolved": "7%"}, "dielectric constant κ": {"bar": "missed, with an error in a change of 37% (45% among films), against a bar of 15% and 90% for predicting no change", "least_change_taken_as_resolved": "57%"}, "Tauc gap": {"bar": "missed, with an error in a change of 23%, against a bar of 9% and 39% for predicting no change", "least_change_taken_as_resolved": "26%"}, "mean bond length": {"bar": "missed, with an error in a change of 2.7% among films, against a bar of 2% and 22% for predicting no change", "least_change_taken_as_resolved": "4%"}, "mean coordination number": {"bar": "missed, with an error in a change of 13% (15% among films), against a bar of 10% and 69% for predicting no change", "least_change_taken_as_resolved": "17%"}}}, "atoms_in_the_cell": {"Hf": 22, "O": 66, "Si": 11}, "density_g_per_cm3": 7.182, "youngs_modulus_gpa": 130.335, "mean_coordination": 5.485, "mean_bond_length_angstrom": 1.977, "formation_energy_ev_per_atom": -3.457, "static_dielectric_constant": 12.866, "refractive_index": 1.919, "tauc_gap_ev": 5.727, "bulk_modulus_gpa": 109.116, "shear_modulus_gpa": 50.093, "electronic_dielectric_constant": 3.595, "hse06_gap_between_levels_at_gamma_ev": 5.545, "failures": [], "structure_from_the_learned_potential": {"cubic_cell_side_angstrom": 10.738, "positions_angstrom": {"Hf": [[9.733, 4.107, 5.462], [1.277, 10.674, 4.936], [7.804, 4.05, 8.802], [8.396, 6.572, 2.847], [4.361, 1.12, 4.125], [10.543, 5.946, 10.277], [9.071, 9.722, 2.304], [7.141, 1.7, 6.34], [8.741, 1.097, 9.81], [0.455, 7.411, 5.48], [2.103, 0.848, 9.478], [2.486, 4.501, 4.458], [5.011, 6.285, 2.477], [4.655, 3.503, 10.194], [10.491, 9.145, 10.402], [9.462, 3.817, 1.678], [6.051, 5.385, 5.617], [6.526, 8.17, 0.121], [3.089, 8.119, 10.53], [8.672, 6.935, 7.621], [1.259, 7.713, 2.513], [5.365, 0.359, 0.285]], "O": [[10.057, 7.654, 3.432], [0.211, 1.804, 9.336], [9.249, 5.814, 1.138], [3.967, 1.547, 10.076], [6.814, 6.776, 1.536], [6.208, 9.6, 1.596], [8.121, 0.717, 2.801], [4.747, 6.645, 7.078], [7.071, 0.036, 10.086], [0.323, 0.07, 6.663], [2.952, 4.276, 0.023], [6.385, 3.474, 5.795], [9.823, 3.323, 7.458], [0.799, 3.65, 5.208], [4.211, 0.521, 2.042], [9.581, 10.227, 8.736], [8.809, 5.696, 9.242], [9.359, 4.931, 3.647], [2.775, 6.173, 1.948], [4.359, 3.408, 8.152], [1.647, 9.616, 9.741], [5.276, 0.969, 6.299], [8.582, 8.5, 0.653], [4.595, 9.423, 10.161], [5.468, 2.531, 3.372], [2.063, 7.432, 6.631], [5.131, 4.423, 1.567], [1.045, 7.393, 0.384], [9.998, 6.008, 6.314], [0.205, 9.28, 1.728], [0.661, 4.661, 1.134], [0.624, 4.573, 9.121], [2.998, 6.848, 8.988], [4.7, 7.209, 0.577], [10.187, 0.09, 3.995], [8.739, 2.261, 4.995], [2.545, 3.686, 2.687], [1.39, 8.862, 4.314], [1.389, 6.218, 4.156], [3.288, 10.507, 5.477], [10.216, 2.413, 2.829], [6.201, 4.597, 9.648], [3.224, 0.229, 7.965], [7.506, 2.087, 8.244], [5.989, 2.298, 0.685], [9.572, 0.149, 0.547], [7.687, 5.165, 7.054], [7.662, 8.616, 3.42], [6.75, 7.775, 8.768], [1.862, 2.662, 7.809], [5.021, 8.049, 3.433], [6.983, 7.438, 6.304], [8.841, 3.097, 10.474], [3.37, 2.832, 5.564], [5.064, 9.235, 7.172], [7.602, 3.634, 2.245], [5.776, 10.481, 4.096], [10.162, 7.626, 9.082], [4.323, 5.411, 4.417], [6.775, 5.858, 3.876], [8.308, 0.051, 6.519], [2.777, 4.98, 6.819], [2.698, 9.145, 1.771], [9.733, 8.553, 6.59], [1.869, 0.814, 0.746], [2.28, 0.765, 3.38]], "Si": [[3.091, 6.498, 7.434], [0.382, 3.155, 8.414], [9.269, 1.429, 3.672], [3.177, 3.367, 7.106], [9.647, 10.128, 7.088], [2.262, 4.653, 1.417], [4.217, 10.565, 6.822], [2.633, 0.073, 1.912], [5.864, 7.879, 7.381], [6.123, 9.189, 3.215], [6.092, 3.205, 2.059]]}}, "structure_relaxed_by_dft": {"cubic_cell_side_angstrom": 10.695, "positions_angstrom": {"Hf": [[9.64, 4.136, 5.471], [1.266, 10.681, 4.934], [7.806, 4.019, 8.726], [8.371, 6.56, 2.802], [4.327, 1.147, 4.114], [10.501, 5.929, 10.218], [9.049, 9.697, 2.347], [7.085, 1.674, 6.328], [8.667, 1.073, 9.791], [0.473, 7.402, 5.448], [2.086, 0.853, 9.441], [2.447, 4.484, 4.444], [5.006, 6.261, 2.443], [4.672, 3.478, 10.13], [10.44, 9.119, 10.384], [9.463, 3.788, 1.65], [6.019, 5.359, 5.571], [6.529, 8.177, 0.111], [3.066, 8.08, 10.505], [8.666, 6.916, 7.576], [1.269, 7.713, 2.509], [5.333, 0.342, 0.293]], "O": [[10.022, 7.654, 3.42], [0.177, 1.779, 9.316], [9.231, 5.774, 1.122], [3.953, 1.532, 10.04], [6.797, 6.748, 1.508], [6.162, 9.562, 1.613], [8.067, 0.734, 2.807], [4.737, 6.583, 7.075], [7.041, 10.594, 10.062], [0.322, 0.122, 6.673], [2.964, 4.249, 10.676], [6.321, 3.449, 5.81], [9.738, 3.277, 7.448], [0.768, 3.665, 5.232], [4.185, 0.545, 2.037], [9.524, 10.187, 8.716], [8.767, 5.684, 9.193], [9.34, 4.936, 3.643], [2.771, 6.177, 1.866], [4.345, 3.332, 8.104], [1.642, 9.581, 9.729], [5.228, 0.961, 6.301], [8.586, 8.431, 0.713], [4.556, 9.389, 10.111], [5.477, 2.522, 3.352], [2.088, 7.406, 6.594], [5.126, 4.39, 1.527], [1.007, 7.391, 0.397], [10.033, 5.999, 6.326], [0.235, 9.302, 1.748], [0.672, 4.624, 1.086], [0.619, 4.555, 9.051], [2.964, 6.787, 8.975], [4.713, 7.202, 0.561], [10.121, 0.106, 4.018], [8.667, 2.281, 4.991], [2.543, 3.69, 2.662], [1.379, 8.871, 4.308], [1.406, 6.215, 4.106], [3.262, 10.46, 5.445], [10.195, 2.41, 2.848], [6.181, 4.598, 9.531], [3.197, 0.189, 7.943], [7.432, 2.041, 8.247], [6.028, 2.268, 0.654], [9.499, 0.147, 0.578], [7.764, 5.103, 6.931], [7.624, 8.582, 3.426], [6.743, 7.752, 8.724], [1.838, 2.618, 7.774], [4.981, 8.007, 3.433], [6.965, 7.372, 6.27], [8.81, 3.089, 10.423], [3.332, 2.782, 5.517], [5.035, 9.166, 7.116], [7.604, 3.64, 2.233], [5.749, 10.458, 4.11], [10.122, 7.613, 9.037], [4.297, 5.376, 4.394], [6.754, 5.822, 3.835], [8.266, 0.041, 6.485], [2.766, 4.936, 6.795], [2.702, 9.126, 1.773], [9.713, 8.534, 6.563], [1.837, 0.844, 0.744], [2.25, 0.802, 3.372]], "Si": [[3.079, 6.449, 7.417], [0.36, 3.12, 8.38], [9.21, 1.452, 3.68], [3.157, 3.319, 7.067], [9.613, 10.103, 7.069], [2.272, 4.638, 1.373], [4.184, 10.497, 6.791], [2.6, 0.1, 1.911], [5.847, 7.825, 7.348], [6.082, 9.157, 3.233], [6.104, 3.184, 2.034]]}}, "run_times": ["melt and quench on the learned potential PET-MAD-S 1.6 (with VASP's single points, to correct its pressure), 6 runs (99 to 102 atoms): 6,690 to 8,865 s each on 4 vCPUs (AMD EPYC).", "r²SCAN+rVV10 relaxation in VASP, 6 runs (99 to 102 atoms): 327 to 824 s each on 16 vCPUs (AMD EPYC, Intel Xeon).", "r²SCAN response to a field in VASP, 4 runs (99 to 102 atoms): 761 to 1,850 s each on 16 vCPUs (AMD EPYC, Intel Xeon).", "r²SCAN+rVV10 force constants in VASP, 4 runs (99 to 102 atoms): 438 to 1,171 s each on 16 vCPUs (AMD EPYC, Intel Xeon).", "r²SCAN+rVV10 elastic constants in VASP, 5 runs (99 to 102 atoms): 766 to 1,408 s each on 16 vCPUs (AMD EPYC, Intel Xeon).", "HSE06 levels in VASP, 4 runs (99 to 102 atoms): 138 to 237 s each on 16 vCPUs (AMD EPYC, Intel Xeon).", "r²SCAN optical spectrum in VASP, 4 runs (99 to 102 atoms): 453 to 744 s each on 16 vCPUs (AMD EPYC, Intel Xeon).", "r²SCAN+rVV10 elastic constants in VASP, with no result: 1,277 s on 16 vCPUs (AMD EPYC)."]}